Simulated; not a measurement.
{"formula": "AgRu3O12", "space_group": "R3c", "property": "magnetic ordering temperature, exchange couplings and magnons", "method": {"name": "r²SCAN linear response, with a classical Monte Carlo", "program": "The DFT code and UppASD 6.0.2", "known_error": "Our tests had too few crystals with such spins to give its error."}, "notes": ["These values belong to the calculated collinear order, which may well not be the real one, and another order would have others.", "The spins are turned slightly, with all the electrons free to relax, and the energy is mapped on E = −Σ J e·e over pairs of unit vectors, so a positive J favours parallel spins.", "The response is on a k-mesh of 196 points, with 332 empty bands and a smearing of 0.1 eV.", "The Curie–Weiss temperature is much rougher than an ordering temperature, and can have the wrong sign where couplings compete.", "A coupling's neighbours are the number of such pairs that an atom of its first site has, on average.", "With the same couplings, quantum spins S would have mean-field and Curie–Weiss temperatures (S + 1)/S times as large as these classical ones.", "The remaining notes are on the crystal's structure and ground state.", "r²SCAN can choose the wrong magnetic order, or give one to a crystal that really has none."], "caution": "Some of these results are doubtful; see the notes after them.", "values": {"curie_temperature_K": 36, "mean_field_temperature_K": 65, "curie_weiss_temperature_K": 65, "model_keeps_the_order": true, "magnon_bandwidth_meV": 145, "spin_wave_stiffness_meV_Å2": 274, "exchange_stiffness_pJ_per_m": 0.32, "mean_spins_with_what_they_induce_μB": {"Ru": 0.33}, "chief_couplings": [{"pair": "Ru–Ru", "distance_Å": 4.47, "neighbours": 2, "J_meV": 5.72}, {"pair": "Ru–Ru", "distance_Å": 4.98, "neighbours": 2, "J_meV": 0.48}, {"pair": "Ru–Ru", "distance_Å": 5.73, "neighbours": 2, "J_meV": 0.61}, {"pair": "Ru–Ru", "distance_Å": 5.83, "neighbours": 2, "J_meV": 0.93}, {"pair": "Ru–Ru", "distance_Å": 7.46, "neighbours": 2, "J_meV": 0.48}]}, "structure": {"cell": {"a": 8.785, "c": 30.509}, "sites": [["Ag", "6a", 0, 0, 0], ["Ru", "18b", 0.0417, 0.3122, 0.085], ["O", "18b", 0.1114, 0.2565, 0.0382], ["O", "18b", 0.1503, 0.3836, 0.4038], ["O", "18b", 0.2163, 0.4311, 0.1191], ["O", "18b", 0.2255, 0.4315, 0.2777]], "relaxed_in": "r²SCAN", "starting_structure": "a calculated one from the Alexandria database"}, "ground_state": {"method": "r²SCAN", "program": "dft", "energy_above_hull_meV_per_atom": 78, "magnetic_order": "ferromagnetic", "kind_of_order_is_decided_in_this_method": false}, "notes_on_the_results": {"notes": ["No d or f shell in it has a moment of over 0.25 μB, so the model takes the atoms with the largest moments for its spins. Such moments needn't act as rigid spins, so its temperatures may be far off.", "In this calculation it has a gap of only 0.06 eV. That is judged on a k-mesh, between whose points so narrow a gap may close.", "All of one atom's couplings add up to: Ru +16.8 meV. The model fades them out between 7 and 14 Å, and each sum is of the faded ones, though the chief couplings are given whole.", "In the model this order is stable against every small turn, so no spiral, canting or other order lies lower.", "The magnons are from linear spin-wave theory without anisotropy. Their stiffness is the geometric mean of three principal values that run from 250 to 340 meV Å².", "In our tests this response put near neighbours' couplings up to about 4 meV too far in favour of the order that it started from. With couplings as weak as these, that can decide whether the order is stable, and raise its temperature and its magnons' energies and speeds.", "The remaining notes are on the crystal's structure and ground state.", "The magnetic order is undecided, since a rougher run with opposed spins, which are slight within the atomic spheres, ended near or below parallel spins and wasn't followed up.", "In r²SCAN, a gap as narrow as this crystal's is often half the real one, or less."]}, "run_times": {"this_property": ["r²SCAN single point (32 atoms, 25 k-points, spin-polarised, light settings): 11 s on 16 vCPUs (AMD EPYC).", "r²SCAN single point with exchange couplings (32 atoms, 196 k-points, spin-polarised): 67 min on 32 vCPUs (AMD EPYC).", "UppASD, classical Heisenberg Monte Carlo temperature scan with the model's ground state and spin waves (6 spins and 318 couplings per cell, supercells of some thousands of spins): 40 s on 16 vCPUs (AMD EPYC).", "Together these used 36 vCPU-hours."]}}